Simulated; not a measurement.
{"material": "amorphous HfAl₂O₅", "defect": "interstitial H", "method": "These results are calculated by density functional theory, in the hybrid HSE06 unless a key names another functional. The film is modelled by 6 periodic cells, with no surface, which were chosen from 8 for a low energy and a wide gap. First the learned potential PET-MAD-S 1.6 quenched them from the melt at about 70 K/ps, with springs to keep hot anions from pairing. r²SCAN then aged each by keeping whichever of over 100 local disturbances lowered it, and r²SCAN+rVV10 relaxed it to zero stress. Plain r²SCAN then relaxed its atoms once more. Each site is a random hollow of a cell. The film only relaxes about the defect, and isn't melted or annealed with it, so an impurity that was there during growth may be bonded otherwise. The search can move the defect by a bond or more, and to another place at each charge. Our plane-wave PAW DFT code relaxed each charge at fixed volume and spin, first in r²SCAN (500 eV) from distorted starts and from the neighbouring charges' structures, and then in HSE06 (450 eV) from the best of those, at the k-point (¼, ¼, ¼), with Γ too for the band edges. Spin–orbit coupling and zero-point motion are left out. Charged cells have Kumagai and Oba's correction, and vertical levels that of Gake et al., both in our own code, with the film's dielectric constants from perturbation theory in r²SCAN, at Γ in one to three of its cells.", "known_error": "In our tests, mostly on vacancies, H and main-group guests in oxides and nitrides, a site's thermodynamic level in HSE06 moved by 0.05 eV in VASP at the same structures (root mean square), by 0.2 in a cell four times as large, and by 0.2 with 60% more starts, which moved a mean of six sites by 0.1. Most hardly moved, and a few by 1 eV or more. Those starts moved HSE06's vertical levels by 0.4 eV, and formation energies in both HSE06 and r²SCAN by 0.2, apart from two sites in Si₃N₄. Where we compared them, HSE06's gaps of such cells lay from about 1.5 eV under measured ones (SiO₂ and AlN) to about 1 over (Nb₂O₅), so whether a level near an edge is in a real film's gap isn't settled.", "check_against_measurements": "In HSE06, eleven vertical levels in amorphous oxides were 0.9 eV from measured absorption, photoemission and detrapping energies (root mean square), which misses our bar of 0.6, though an absorption also has the attraction that these leave out. The error in a change was 1.2 eV, against 2.1 for predicting none. HSE06's thermodynamic levels in two silicate glasses failed against redox potentials in melts: under 80% of pairs were in order, and changes were worse than predicting none. A melt compensates each charge and these cells don't, and the errors follow the defect's charge, by about 1 eV for each unit.", "definitions": "A level is the Fermi level at which two relaxed charges are equal in energy, whatever barrier lies between them. A vertical level keeps the atoms of its first charge, and has no attraction between electron and hole. Each method's edges are its own highest filled and lowest empty levels of the same cell with nothing added. They can be tail states, and they and the film's own traps can lie on the miscoordinated atoms that a fast quench leaves. U is the level at which a charge gains an electron less that at which it loses one. It is given only at sites where every carrier is on or beside the defect, so its mean needn't be the difference of the mean levels. A carrier counts as spread if under about half of it lies in a sphere of 15 atoms' volume. So small a cell can't hold a shallow, hydrogen-like state. A state with no unpaired electron is spin-restricted. Each method has its own state of each charge, which is the lowest that it found, except that one with a spread carrier has to be 0.7 eV lower to count, and one with a carrier trapped elsewhere 0.5 eV. Charges that weren't tried can be lower, as the film itself can trap further carriers. A bond is any contact within 0.45 Å of the covalent radii's sum that no third atom bridges at over 80°. Formation energies have the Fermi level at the method's own valence edge, and exchange atoms with H₂ molecules. They leave out what the glass itself gained, where undoing the defect shows a gain. An atom's spin or share is that in its Voronoi cell.", "charges_tried": ["+1", "0", "−1"], "site": "9 of 12", "place_angstrom": [1.3, 3.31, 6.03], "the_host_cells_atoms_by_number_of_bonds_in_r2scan": {"Al": {"4": 9, "5": 15, "6": 4}, "Hf": {"6": 4, "7": 8, "8": 2}, "O": {"2": 1, "3": 47, "4": 22}}, "structure_before_relaxing_made_from_the_r2scan_host": {"lattice_angstrom": [[10.481, 0.263, -0.038], [0.264, 10.59, -0.136], [-0.039, -0.135, 10.837]], "positions_angstrom": {"Al1": [2.54, 3.18, 4.39], "Al2": [7.61, 3.88, 3.61], "Al3": [4.09, 4.8, 6.17], "Al4": [2.14, 8.14, 10.09], "Al5": [4.67, 5.15, 3.28], "Al6": [9.76, 1.92, 10.57], "Al7": [1.59, 0.49, 8.94], "Al8": [3.72, 10.26, 3.5], "Al9": [9.7, 6.68, 6.04], "Al10": [6.31, 9.16, 2.06], "Al11": [3.95, 3.42, 10.56], "Al12": [9.69, 4.06, 1.84], "Al13": [10.24, 7.91, 8.89], "Al14": [7.59, 6.3, 1.47], "Al15": [4.96, 1.39, 8.42], "Al16": [0.6, 8.87, 3.81], "Al17": [2.54, 2.82, 7.79], "Al18": [7.03, 5.8, 5.54], "Al19": [2.71, 5.88, 8.88], "Al20": [3.35, 7.82, 2.44], "Al21": [9.65, 8.5, 0.91], "Al22": [8.26, 8.24, 3.76], "Al23": [1.1, 8.61, 6.72], "Al24": [0.82, 0.79, 4.53], "Al25": [1.73, 5.48, 1.15], "Al26": [1.81, 6.0, 4.28], "Al27": [3.59, 10.35, 6.35], "Al28": [10.05, 3.88, 5.13], "Hf29": [7.59, 8.49, 7.12], "Hf30": [4.67, 6.72, 10.85], "Hf31": [1.92, 1.95, 1.38], "Hf32": [9.55, 1.03, 7.12], "Hf33": [7.17, 3.52, 10.49], "Hf34": [4.58, 7.74, 7.24], "Hf35": [7.5, 0.05, 9.79], "Hf36": [8.48, 0.85, 2.29], "Hf37": [7.74, 6.49, 9.3], "Hf38": [5.11, 1.92, 2.23], "Hf39": [4.42, 10.18, 0.06], "Hf40": [10.28, 4.29, 8.42], "Hf41": [7.05, 3.12, 7.06], "Hf42": [6.4, 0.3, 5.38], "O43": [5.92, 7.19, 5.9], "O44": [7.96, 4.56, 1.71], "O45": [9.86, 8.2, 7.03], "O46": [2.31, 8.97, 3.36], "O47": [3.54, 5.99, 7.27], "O48": [9.78, 6.16, 9.02], "O49": [5.51, 3.45, 0.78], "O50": [1.46, 7.47, 8.39], "O51": [1.8, 4.37, 8.51], "O52": [10.19, 2.38, 1.48], "O53": [0.83, 7.2, 5.14], "O54": [5.82, 8.59, 0.39], "O55": [3.98, 3.45, 3.28], "O56": [5.61, 10.54, 9.31], "O57": [8.08, 6.46, 7.06], "O58": [5.83, 0.27, 1.38], "O59": [9.23, 0.88, 9.25], "O60": [10.29, 5.06, 6.48], "O61": [0.83, 10.07, 7.77], "O62": [8.57, 6.69, 4.64], "O63": [2.51, 3.87, 0.84], "O64": [0.13, 5.12, 1.5], "O65": [9.0, 2.91, 7.6], "O66": [8.76, 10.03, 0.68], "O67": [7.3, 4.57, 8.74], "O68": [1.02, 1.2, 10.51], "O69": [7.99, 1.82, 0.42], "O70": [9.35, 3.62, 10.21], "O71": [10.23, 0.31, 3.19], "O72": [5.78, 4.56, 6.37], "O73": [2.15, 6.3, 10.61], "O74": [7.14, 7.6, 2.54], "O75": [0.38, 8.28, 10.57], "O76": [5.58, 1.7, 6.75], "O77": [7.02, 2.29, 3.01], "O78": [7.91, 10.47, 7.52], "O79": [7.94, 1.5, 5.73], "O80": [4.77, 8.89, 3.0], "O81": [2.9, 8.75, 6.54], "O82": [3.98, 2.82, 8.86], "O83": [4.47, 6.33, 1.99], "O84": [0.94, 2.09, 8.15], "O85": [2.09, 6.49, 2.61], "O86": [7.81, 9.14, 5.25], "O87": [3.59, 5.64, 4.64], "O88": [0.47, 9.8, 5.34], "O89": [3.74, 1.65, 11.16], "O90": [6.23, 7.64, 8.49], "O91": [0.09, 1.95, 5.62], "O92": [8.02, 4.15, 5.43], "O93": [2.73, 9.84, 9.73], "O94": [4.16, 5.06, 9.86], "O95": [9.83, 8.37, 2.75], "O96": [8.5, 8.55, 9.11], "O97": [3.12, 0.86, 7.83], "O98": [5.28, 9.72, 6.41], "O99": [4.96, 0.77, 4.01], "O100": [6.61, 2.11, 9.07], "O101": [3.21, 0.46, 2.07], "O102": [6.57, 5.88, 0.04], "O103": [3.09, 3.32, 6.12], "O104": [1.64, 2.03, 3.42], "O105": [3.3, 8.44, 0.77], "O106": [1.22, 4.37, 4.44], "O107": [2.6, 0.41, 5.05], "O108": [7.59, 10.04, 3.11], "O109": [8.67, 7.14, 0.4], "O110": [3.78, 7.56, 9.22], "O111": [6.33, 5.11, 3.8], "O112": [9.38, 3.67, 3.52], "H113": [1.3, 3.31, 6.03]}}, "gap_in_hse06_ev": 5.73, "gap_in_r2scan_ev": 4.53, "levels": [{"charges": "+1/0", "above_valence_edge_in_hse06_ev": 5.07, "below_conduction_edge_in_hse06_ev": 0.66, "above_valence_edge_in_r2scan_ev": 4.17, "notes_on_hse06": ["Here a carrier lies mainly on the film's atoms beyond the defect's first neighbours at charge 0, in a trap that the film has anyway or that the defect made."]}, {"charges": "0/−1", "above_valence_edge_in_hse06_ev": 3.49, "below_conduction_edge_in_hse06_ev": 2.24, "above_valence_edge_in_r2scan_ev": 2.66, "notes_on_hse06": ["Here a carrier lies mainly on the film's atoms beyond the defect's first neighbours at charge 0, in a trap that the film has anyway or that the defect made."]}, {"charges": "+1/−1", "above_valence_edge_in_hse06_ev": 4.28, "below_conduction_edge_in_hse06_ev": 1.45, "above_valence_edge_in_r2scan_ev": 3.41}], "vertical_levels": [{"from_charge": "−1", "to_charge": "0", "above_valence_edge_in_hse06_ev": 0.54, "below_conduction_edge_in_hse06_ev": 5.19}], "states_in_hse06": [{"charge": "+1", "unpaired_electrons": 0, "carriers": "on or beside the defect", "lowest_of_the_charges_tried_at_fermi_levels": "below 4.28 eV", "formation_energy_in_hse06_ev": -2.89, "formation_energy_in_r2scan_ev": -2.01, "correction_included_in_hse06_ev": 0.14, "bonds_of_the_added_H": "O at 1.04, O at 1.40, Hf at 2.43 Å", "other_minima": [{"uncorrected_energy_over_this_in_hse06_ev": 0.19, "unpaired_electrons": 0}], "unpaired_electrons_tried_in_either_method": [0], "starts": {"HSE06": 2, "r²SCAN": 20}, "largest_force_ev_per_angstrom": 0.03, "relaxed_positions_of_atoms_that_moved_over_0.15_angstrom": {"Al16": [0.56, 9.0, 3.69], "Al17": [2.67, 2.96, 7.79], "Hf32": [9.37, 0.85, 7.13], "O53": [0.87, 7.12, 5.29], "O68": [1.06, 1.44, 10.29], "O84": [1.06, 2.17, 7.87], "H113": [0.79, 2.06, 6.87]}}, {"charge": "0", "unpaired_electrons": 1, "carriers": "some trapped elsewhere in the film", "formation_energy_in_hse06_ev": 2.18, "formation_energy_in_r2scan_ev": 2.16, "bonds_of_the_added_H": "O at 1.04, O at 1.39, Hf at 2.44 Å", "atoms_with_most_spin": [{"atom": "Hf33", "spin": 0.33, "from_the_added_atom_angstrom": 5.6, "bonds": "O at 2.06, O at 2.10, O at 2.19, O at 2.20, O at 2.22, O at 2.34, O at 2.35 Å"}, {"atom": "Hf37", "spin": 0.28, "from_the_added_atom_angstrom": 5.9, "bonds": "O at 2.06, O at 2.08, O at 2.15, O at 2.16, O at 2.21, O at 2.25, O at 2.33 Å"}], "other_minima": [{"uncorrected_energy_over_this_in_hse06_ev": 0.88, "unpaired_electrons": 1, "carriers": "on or beside the defect"}], "unpaired_electrons_tried_in_either_method": [1], "starts": {"HSE06": 3, "r²SCAN": 25}, "largest_force_ev_per_angstrom": 0.024, "relaxed_positions_of_atoms_that_moved_over_0.15_angstrom": {"Al17": [2.71, 2.92, 7.79], "Hf32": [9.36, 0.84, 7.12], "O68": [1.09, 1.41, 10.31], "O84": [1.07, 2.16, 7.87], "H113": [0.8, 2.05, 6.87]}}, {"charge": "−1", "unpaired_electrons": 0, "lowest_of_the_charges_tried_at_fermi_levels": "above 4.28 eV", "formation_energy_in_hse06_ev": 5.67, "formation_energy_in_r2scan_ev": 4.82, "correction_included_in_hse06_ev": 0.14, "bonds_of_the_added_H": "Al at 1.65, Hf at 2.02 Å", "unpaired_electrons_tried_in_either_method": [0], "starts": {"HSE06": 1, "r²SCAN": 16}, "largest_force_ev_per_angstrom": 0.03, "relaxed_positions_of_atoms_that_moved_over_0.15_angstrom": {"Al1": [2.61, 3.0, 4.43], "Al6": [9.94, 2.03, 10.44], "Al7": [1.49, 0.46, 9.17], "Al12": [9.74, 4.25, 1.88], "Al16": [0.7, 8.48, 3.91], "Al19": [2.87, 5.84, 8.91], "Al23": [1.08, 8.71, 6.84], "Al24": [0.71, 0.66, 4.44], "Al26": [1.86, 5.82, 4.24], "Al27": [3.43, 10.41, 6.44], "Hf32": [9.35, 0.99, 7.07], "Hf36": [8.33, 0.82, 2.25], "Hf40": [10.41, 4.22, 8.36], "Hf42": [6.27, 0.32, 5.47], "O50": [1.42, 7.64, 8.4], "O52": [10.42, 2.82, 1.25], "O53": [0.8, 7.0, 5.0], "O61": [0.82, 10.28, 7.69], "O64": [0.1, 5.38, 1.54], "O68": [0.83, 0.53, 10.93], "O70": [9.22, 3.68, 10.07], "O71": [10.04, 0.58, 3.08], "O84": [0.93, 2.21, 9.24], "O88": [0.46, 9.65, 5.23], "O91": [-0.06, 1.78, 5.55], "O93": [2.82, 9.78, 9.63], "O97": [2.9, 0.97, 7.86], "O98": [5.13, 9.8, 6.46], "O106": [1.3, 4.2, 4.43], "H113": [1.01, 2.87, 7.08]}}]}